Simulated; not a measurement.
{"formula": "Ba3InS4Cl", "space_group": "I4/mcm", "property": "the gap and the moments in a hybrid functional", "method": {"name": "a hybrid functional, starting from the crystal as relaxed in r²SCAN+rVV10", "program": "dft", "settings": {"hybrid": "r2SCAN0"}, "run_in": "r²SCAN0", "as_run": ["The DFT code calculated the crystal as relaxed in r²SCAN+rVV10, with no atom moved, in r²SCAN0, which has 25% exact exchange at every range, with the rest of exchange and correlation from r²SCAN."], "in_general": "Bands and any moments are made self-consistent in the hybrid from the ground state's magnetic order, with atoms held and without spin–orbit coupling. The less a crystal screens, the more exact exchange it needs. In our tests against 125 nonmagnetic solids' measured gaps, HSE06 was mostly nearer where PBE0 gave under 5 eV, which averaged 0.5 too wide. PBE0 was nearer above. Beyond 6.5 eV both fell short. The DFT code gives the levels and the moments, and our own scripts find the band edges among them."}, "notes": ["The DFT code calculated the crystal as relaxed in r²SCAN+rVV10, with no atom moved, in r²SCAN0, which has 25% exact exchange at every range, with the rest of exchange and correlation from r²SCAN."], "values": {"band_gap_by_r²SCAN0_in_eV": 4.85}, "structure": {"cell": {"a": 8.335, "c": 14.435}, "sites": [["Ba", "4a", 0, 0, 0.25], ["Ba", "8h", 0.1533, 0.6533, 0], ["In", "4b", 0, 0.5, 0.25], ["S", "16l", 0.1597, 0.6597, 0.3574], ["Cl", "4c", 0, 0, 0]], "relaxed_in": "r²SCAN+rVV10", "starting_structure": "a measured one from the Crystallography Open Database"}, "notes_on_the_results": {"notes": ["Band gap (r²SCAN0): 4.85 eV, indirect, from Γ to the zone-boundary point k = (0, 0, 1). The least direct gap is 4.99 eV, at the zone-boundary point k = (0, 0, 1). r²SCAN+rVV10's own gap is 3.26 eV, and its least direct gap is 3.37 eV. Here k is in the reciprocal axes of the conventional cell."]}, "run_times": {"this_calculation": ["r²SCAN0 single point with band energies (18 atoms, 16 k-points, bands at 4 k-points): 66 s on 16 vCPUs (Intel Xeon)."]}}